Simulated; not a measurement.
{"formula": "Cs2CaPuO6", "space_group": "Fm-3m", "property": "refractive index and optical absorption", "method": {"name": "r²SCAN by independent particles, moved to HSE06's gap, without excitons, local fields, phonons or spin–orbit coupling", "program": "dft", "known_error": "In our tests on 54 crystals with direct gaps over 1.2 eV, it missed the refractive index measured below the gap by 3% on average, while Abbe numbers were about a quarter too high, and absorption near the edge was often only half the measured."}, "notes": ["The onsets share the error of HSE06's gap. In our three tests on gaps that end in an empty f level, HSE06 without spin–orbit coupling lay 0 to 1.1 eV above the measured optical gap.", "The remaining notes are on the crystal's structure and ground state.", "The ground state's two gaps alone don't show whether spin–orbit coupling has inverted the bands.", "Where empty 5f levels set the gap, that in r²SCAN can be far narrower than a hybrid functional's, and we haven't tested it against measurement.", "With spin–orbit coupling a gap in r²SCAN is usually too narrow, unless the bands are inverted, so it needn't be nearer the real one than the gap without."], "caution": "Some of these results are doubtful; see the notes after them.", "structure": {"cell": {"a": 8.826}, "sites": [["Cs", "8c", 0.25, 0.25, 0.25], ["Ca", "4a", 0, 0, 0], ["Pu", "4b", 0.5, 0.5, 0.5], ["O", "24e", 0.2761, 0, 0]], "relaxed_in": "r²SCAN", "starting_structure": "a calculated one from the Alexandria database"}, "values": {"refractive_index_at_long_wavelengths": 2.11, "electronic_permittivity": 4.43, "refractive_index_at_589_nm": 2.24, "abbe_number": null, "onset_of_direct_absorption_at_1_per_μm_eV": 2.37, "onset_above_band_gap_eV": 0.01, "onset_of_direct_absorption_at_10_per_μm_eV": 3.41, "direct_absorption_at_589_nm_per_μm": 0, "efficiency_of_an_ideal_solar_cell_0.5_μm_thick_by_direct_absorption_percent": 8.7}, "ground_state": {"method": "r²SCAN", "program": "dft", "energy_above_hull_meV_per_atom": 88, "magnetic_order": "none"}, "notes_on_the_results": {"notes": ["Every transition is moved up by 1.73 eV, which makes the least direct gap 2.37 eV, as in HSE06. That is also its band gap, to within 0.02 eV.", "The transition across r²SCAN's least direct gap, at W, is forbidden or nearly so: its Kane energy 2|p|²/m is under 0.01 eV. No transition at that point up to 3.0 eV higher has a mean Kane energy of 1 eV.", "Up to 9 eV, the mean ε₂, smoothed by 0.1 eV, has 7 peaks, of which the lowest in energy and the most prominent are 0.33 at 2.8 eV, 8.6 at 3.8 eV, 6.2 at 7.1 eV and 6.6 at 8.3 eV.", "The index rises by 0.1239 from 656 to 486 nm, for an Abbe number of 10.0, which doesn't count, since the crystal absorbs at or near those wavelengths.", "Sunlight (AM1.5G) offers 8.2 mA/cm² above the band gap of 2.35 eV, of which a film 500 nm thick on a mirror, with no reflection at its front, absorbs 4.6. With only the radiative loss of a perfect absorber with that gap, a film's efficiency would be 8.7%. That is as uncertain as the absorption near the edge.", "The shift exceeds the gap that it corrects, so the strength of the absorption near the edge is uncertain. If p, d or f levels of Pu form a band edge, spin–orbit coupling mixes them, which can brighten a weak or forbidden transition, though not one that parity forbids. r²SCAN misplaces the f levels of Pu, so the transitions from or to them are unreliable.", "Spin–orbit coupling, which is left out, narrows the least direct gap by 0.50 eV, and may move the onsets by as much. The absorption at 589 nm could then be much stronger. A solar cell's efficiency could be far from this one."]}, "run_times": {"this_property": ["HSE06 single point with band energies (10 atoms, 5×5×5 k-mesh, bands at 5 k-points): 85 s on 16 vCPUs (Intel Xeon).", "r²SCAN single point with independent-particle optics, 2 runs (10 atoms, 6×6×6 k-mesh): 16 s (1 k-point for the optics, 32 empty bands) and 2.3 min (52 empty bands, k·p interpolation between the k-points) on 4 vCPUs (Intel Xeon).", "Together these used 33 vCPU-minutes."]}}